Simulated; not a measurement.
{"formula": "Ba2CuTeO6", "space_group": "C2/m", "property": "the electronic and static permittivities, Born charges and optical vibrations at Γ", "method": {"name": "the dielectric response, starting from the crystal as relaxed in revPBE+D3", "program": "our DFT code", "run_in": "revPBE+D3", "as_run": ["Our DFT code calculated the response to a field and the vibrations at Γ by perturbation theory in revPBE+D3, for the relaxed crystal, in its magnetic order and averaged over that order's domains."], "by_quantity": ["birefringence: revPBE+D3, of the electrons alone, at long wavelengths; in size", "refractive index: revPBE+D3, of the electrons alone, at long wavelengths"], "in_general": "Perturbation theory gives the electronic permittivity and, except in most magnets, the Born charges. Where it can't take the ground state's functional, another stands in. Harmonic vibrations give the ions' part. Against measurements, r²SCAN's electronic permittivity was typically 5% off (HSE06's 2%), at worst 31% high or 66% low, and the top frequency 3%. Across 120 crystals, r²SCAN's static permittivity was typically 4% off below 20, and 21% above. Our DFT code gives the electrons' response and force constants. A repeat uses VASP. Our own scripts take slopes where runs give only forces or Berry phases, impose symmetry and sum rules, find the modes, and apply Gonze and Lee's formulas.", "caveats": ["In our tests r²SCAN's ε∞ was 7% above measurement in GaAs, but 29% in Cu₂O, whose band edge has d states."]}, "notes": ["Our DFT code calculated the response to a field and the vibrations at Γ by perturbation theory in revPBE+D3, for the relaxed crystal, in its magnetic order and averaged over that order's domains."], "caution": "Some of these results are doubtful; see the notes after them.", "values": {"electronic_permittivity": 5.94, "static_permittivity": 17.9, "refractive_index": 2.438, "birefringence": 0.438, "lowest_optical_vibration_at_Γ_in_cm⁻¹": 49, "highest_vibration_at_Γ_without_the_longitudinal_shift_in_cm⁻¹": 647, "highest_vibration_at_Γ_with_the_longitudinal_shift_in_cm⁻¹": 647}, "structure": {"cell": {"a": 10.412, "b": 5.721, "c": 10.199, "beta": 106.88}, "sites": [["Ba", "4i", 0.1319, 0, 0.3869], ["Ba", "4i", 0.285, 0, 0.8526], ["Cu", "4i", 0.4072, 0, 0.2138], ["Te", "2a", 0, 0, 0], ["Te", "2d", 0, 0.5, 0.5], ["O", "4i", 0.1667, 0, 0.1463], ["O", "4i", 0.3604, 0, 0.593], ["O", "8j", 0.0796, 0.2447, 0.9099], ["O", "8j", 0.0986, 0.268, 0.6333]], "relaxed_in": "revPBE+D3", "starting_structure": "a calculated one from the Open Quantum Materials Database"}, "notes_on_the_results": {"notes": ["Electronic permittivity ε∞, with the ions held: 6.62 along b, and from 4.57 to 6.64 in the plane of a and c, with a mean of 5.94. Well below the gap and above the vibrations, the mean gives a refractive index of 2.438, and the birefringence is 0.438. In revPBE+D3, whose gaps are usually too narrow, the least direct gap is only 0.88 eV, so the index and the figures that follow from it may be too large. In our tests r²SCAN's ε∞ was 7% above measurement in GaAs, but 29% in Cu₂O, whose band edge has d states.", "Born charges in e, as means over directions, with their range over an element's sites: Ba +2.89 to +2.90, Cu +1.82, Te +4.46 to +5.57, O −2.24 to −1.97.", "Static permittivity, with the ions free and the cell held: 18.0 along b, and from 16.2 to 19.5 in the plane of a and c, with a mean of 17.9. Of the 12.0 that the ions add to the mean, 1.52 comes from the vibration at 123 cm⁻¹ (kinetic energy 57% Ba, 16% Te, 15% O and 12% Cu), 1.33 from that at 125 cm⁻¹ (51% Ba, 19% Te, 15% Cu and 15% O) and 1.15 from that at 103 cm⁻¹ (63% Ba, 15% Te and 12% O). The lowest vibration that adds 0.1 or more is at 49 cm⁻¹ (56% Ba, 24% Te and 20% O), and adds 0.60. The polar vibrations' mean frequency, weighted by what each adds and taken over inverse squares, is 120 cm⁻¹.", "Optical vibrations at Γ, without the longitudinal shift, run from 49 to 647 cm⁻¹, and number 57. The lowest one's kinetic energy is 56% Ba, 24% Te and 20% O, and the highest one's 98% O. With the field that a long polar wave brings, the polar vibrations reach 646 cm⁻¹ at most, so the highest frequency is still the 647 of one that isn't polar."], "on_the_method": {"caveats": ["In revPBE+D3, whose gaps are usually too narrow, the least direct gap is only 0.88 eV, so the index and the figures that follow from it may be too large."]}}, "run_times": {"this_calculation": ["Our DFT code, revPBE+D3 DFPT Γ-point phonons, permittivity and Born charges with their ground state (40 atoms, 48 k-points, 160-point k-mesh for the field's response in a reduced basis, spin-polarised): 2.5 h on 32 vCPUs (AMD EPYC)."]}}